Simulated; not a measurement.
{"formula": "Li2MnP4O12", "space_group": "Pnma", "property": "magnetic ground state among collinear orders", "method": {"name": "r²SCAN+U (U = 1.7 eV on Mn)", "program": "dft", "known_error": "On oxides and halides with a U in our tests, it told rightly whether a magnet has a net moment or is an antiferromagnet in 158 of 184, missed measured ordered moments by 0.3 μB on average, and gave an order to 10 of 11 that really have none. Its competing phases and elements may have used any of our builds. Put on one zero, their energies agreed within 0.13 meV per atom in nine of ten, but about one magnetic run in fifty ended in another state."}, "notes": ["The moments are spins alone, and a site's is that within a sphere whose radius is about 0.4 of its atom's shortest bond.", "In our tests on oxides of divalent Mn or Ni, the gap in r²SCAN with a U was mostly too narrow, by up to 1.8 eV."], "caution": "Some of these results are doubtful; see the notes after them.", "structure": {"cell": {"a": 9.438, "b": 9.31, "c": 10.093}, "sites": [["Li", "8d", 0.0057, 0.1013, 0.1741], ["Mn", "4c", 0.0121, 0.25, 0.8044], ["P", "4c", 0.2272, 0.25, 0.5154], ["P", "4c", 0.3057, 0.25, 0.1059], ["P", "8d", 0.2081, 0.5367, 0.3877], ["O", "4c", 0.1446, 0.25, 0.6394], ["O", "4c", 0.1495, 0.25, 0.1253], ["O", "4c", 0.3855, 0.25, 0.52], ["O", "4c", 0.4012, 0.25, 0.2228], ["O", "8d", 0.1166, 0.5707, 0.2711], ["O", "8d", 0.135, 0.0587, 0.8781], ["O", "8d", 0.1477, 0.6162, 0.5161], ["O", "8d", 0.1722, 0.1241, 0.4217]], "relaxed_in": "r²SCAN+U (U = 1.7 eV on Mn)", "starting_structure": "a measured one from the Crystallography Open Database"}, "values": {"magnetic_order": "antiferromagnetic", "kind_of_order_is_decided_in_this_method": true, "net_moment_μB_per_formula_unit": 0.0, "site_moments_μB": {"Mn": [4.22, -4.22]}, "list_of_orders": [{"order": "the ground state's order (spins opposed in all of the Mn–Mn pairs at 4.85 Å and all at 6.11 Å)", "energy_meV_per_magnetic_atom": -0.5}, {"order": "spins opposed in all of the Mn–Mn pairs at 4.85 Å and half at 6.11 Å", "energy_meV_per_magnetic_atom": -0.5}, {"order": "spins opposed in all of the Mn–Mn pairs at 4.85 Å and none at 6.11 Å", "energy_meV_per_magnetic_atom": -0.4}, {"order": "spins opposed in half of the Mn–Mn pairs at 4.85 Å and none at 6.11 Å", "energy_meV_per_magnetic_atom": -0.4}, {"order": "parallel spins", "energy_meV_per_magnetic_atom": 0}]}, "ground_state": {"method": "r²SCAN+U", "program": "dft", "energy_above_hull_meV_per_atom": 10}, "notes_on_the_results": {"notes": ["By their coarse meshes of k-points, the list's energies can be several meV off.", "The lowest orders that were compared lie within 1 meV per magnetic atom of each other, so in this method the crystal would order only below about 10 K, if at all, unless other pairs of spins couple more strongly.", "Spins are opposed in all of the Mn–Mn pairs at 4.85 Å and in all at 6.11 Å. The spins form alternating (110) layers, 3.3 Å apart.", "This is the lowest state found from nine collinear starts. The list's distances and energies, per Mn, are from rougher runs with fewer k-points, on the structure relaxed from parallel spins. With the full k-points, and relaxed only where that promised a gain, this state lies 0.5 meV per Mn below parallel spins. Relaxing this order promised next to no gain, so its structure is the one to which the parallel start relaxed. The list leaves out further states, from −0.3 up."]}}